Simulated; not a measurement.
{"formula": "Na2C3O2", "space_group": "C2/c", "property": "lattice thermal conductivity", "of": {"temperature_K": 300}, "method": {"name": "the phonons' Boltzmann equation with three-phonon, four-phonon and isotope scattering, and wave-like tunnelling between branches, on forces from r²SCAN", "program": "The DFT code, phono3py 4.13 and FourPhonon 1.3, with our own scripts for the force constants", "known_error": "In our tests near 300 K, some in PBEsol, crystals that were too anharmonic for this method or had imaginary modes came out at 0.3 to 4 times the measured value."}, "notes": ["An element's sites are numbered in the order in which the structure lists them.", "Wavevectors q are in the reciprocal axes of the conventional cell.", "The remaining notes are on the crystal's structure and ground state.", "The gap in r²SCAN is typically 20 to 30% too narrow, by our tests."], "caution": "Some of these results are doubtful; see the notes after them.", "structure": {"cell": {"a": 9.314, "b": 7.281, "c": 6.322, "beta": 119.44}, "sites": [["Na", "8f", 0.1858, 0.1211, 0.2333], ["C", "4e", 0, 0.495, 0.25], ["C", "4e", 0, 0.6949, 0.25], ["C", "4e", 0, 0.8647, 0.25], ["O", "8f", 0.1376, 0.4147, 0.3331]], "relaxed_in": "r²SCAN", "starting_structure": "a measured one from the Crystallography Open Database"}, "values": {"conductivity_W_per_m_K": null}, "ground_state": {"method": "r²SCAN", "program": "dft", "energy_above_hull_meV_per_atom": 327, "magnetic_order": "none"}, "notes_on_the_results": {"notes": ["The conductivity isn't settled, since the calculation gives its phonons a mean width of 9.2% of their frequencies, which is too wide for the method, whose limit is 8%. That width may be the method's error, since the crystal has stiff bonds, with phonons up to 2068 cm⁻¹, and where such bonds swing, as in a molecular ion, this method can overstate four-phonon scattering. Without four-phonon scattering, whose calculated rates are unsure once they are so high, the mean width would be 2.2%. The fitted force constants give no imaginary phonon.", "The solution itself came to 2.05 W/(m K), as a mean over directions. That and the figures below may be far off, and count as no values. In our tests, crystals that were too anharmonic mostly came out at 0.4 to 0.9 times their measured conductivities, but CuI at 4 times. The force constants were fitted to the forces in 100 randomly displaced supercells, with Born charges found by perturbation theory with r²SCAN.", "By direction, the solution came to 1.96 W/(m K) along a, 2.26 along b and 1.72 along c, and its principal values are 1.68, 2.22 and 2.26. The lowest lies 14° from c.", "The heat capacity is 2.18 MJ/(m³ K). In displacements as large as classical thermal motion's, the cubic forces are 17% of the harmonic ones. The strongest bonds set that figure, which says little of a loosely held atom. Over all the modes, most of which carry little heat, the phonons' widths are on average 9.2% of their frequencies, and would be 2.2% without four-phonon scattering. Four-phonon collisions make 43% of the scattering of those that carry the heat.", "Half of the heat is carried by phonons below 60 cm⁻¹, and nine tenths below 142, in a spectrum that reaches 2068 and whose widest gap runs from 904 to 1349. Half is carried by free paths of over 9.3 nm, in modes that hold 0.95% of the heat capacity. Half is carried by phonons that are faster than 2.9 km/s, and half by those that live longer than 2.9 ps. These medians follow whichever modes still carry the heat, so more scattering can raise them.", "By frequency, in steps of 20 cm⁻¹ from zero, the shares of the heat are 12, 17, 21, 16, 11, 8, 5, 4 and 3%, with 4% above 180. By branch, counted from the lowest at each wavevector, the first 6 carry 19, 31, 25, 5, 4 and 2%, and the other 36 together 14%.", "These are the 8 modes with the largest shares of the heat on this mesh of 630 wavevectors, each with its number of equivalent wavevectors, its frequency, speed and lifetime, and their joint share: branch 2 at q = (0, 0, 1/9), ×2, 18 cm⁻¹, 2.9 km/s, 78 ps, 5.3%; branch 3 at q = (0, 1/7, 1/9), ×4, 53 cm⁻¹, 6.2 km/s, 5.3 ps, 2.8%; branch 1 at q = (0, 0, 1/9), ×2, 16 cm⁻¹, 2.4 km/s, 58 ps, 2.6%; branch 3 at q = (1/5, 0, 0), ×2, 44 cm⁻¹, 5.3 km/s, 9.0 ps, 2.3%; branch 3 at q = (0, 1/7, 0), ×2, 48 cm⁻¹, 7.1 km/s, 5.2 ps, 2.0%; branch 3 at q = (1/5, 0, −1/9), ×2, 35 cm⁻¹, 4.8 km/s, 9.7 ps, 2.0%; branch 2 at q = (0, 1/7, 0), ×2, 20 cm⁻¹, 2.9 km/s, 30 ps, 1.9%; branch 3 at q = (1/5, 1/7, −1/9), ×4, 57 cm⁻¹, 6.1 km/s, 3.2 ps, 1.7%. The modes nearest Γ also stand for the longer waves that the mesh misses, so their shares, and those of the lowest frequencies, depend on the mesh. The four-phonon rates are sampled at random, so the lifetime and share of a mode that is scattered mostly that way can be far off.", "It would be 81% higher without four-phonon scattering, the same with one isotope of each element, and the same by relaxation times, which treat every collision as resisting the flow. Tunnelling between modes gives 25% of it, or 0.51 W/(m K), which is left out of the shares of the heat above. Our own correction for the longest sound waves, which phono3py's mesh samples poorly, gives 11% of the conductivity. In grains of 100 nm, whose walls scatter every phonon, it is 1.77 W/(m K), or 86% as much. That includes 0.51 W/(m K) of tunnelling, which was calculated again with the walls' scattering added to the modes' widths. Of the heat in those grains, tunnelling aside, half is carried below 68 cm⁻¹ and nine tenths below 150, and the lowest three branches carry 70%. With tunnelling, the conductivity within such a grain is 1.71 W/(m K) along a, 2.03 along b and 1.46 along c. Tunnelling isn't calculated again for the mean values without four-phonon scattering and with one isotope of each element, but is held at 0.51 W/(m K).", "By the fitted force constants, the lowest optical mode at Γ is 100 cm⁻¹, moving the atoms mostly along b, with 39% of its kinetic energy on Na, 32% on C (11% on C3 and 11% on C1) and 28% on O; and the lowest mode of the waves that double the cell, at the zone-boundary point q = (1, 0, 0), is 33 cm⁻¹, moving the atoms mostly along a, with 51% of its kinetic energy on Na, 27% on O and 23% on C (18% on C3). Under 40 cm⁻¹ the fit can be off by tens of cm⁻¹, and can hide a weak instability. A mode can be low because its atoms are heavy, so these shares needn't show which atom is held most loosely.", "At 300 K its phonons are strongly damped. Heat then also shifts their frequencies, which is left out, and can change the value by a third or more. The widths and the four-phonon share may be too high, and the conductivity too low, since the crystal has stiff bonds, with phonons up to 2068 cm⁻¹, and where such bonds swing, as in a molecular ion, this method can overstate four-phonon scattering.", "A separate calculation of its harmonic spectrum, by frozen waves, found no imaginary mode at its own wavevectors."]}, "run_times": {"this_property": ["Drawing of randomly displaced supercells: 2 s on 4 vCPUs (Intel Xeon).", "r²SCAN single point, 64 runs: from 6 s (70 atoms, 4 k-points) to 12 s (70 atoms, 2×2×2 k-mesh) on 16 vCPUs (AMD EPYC), summing to 9.3 min.", "r²SCAN single point, 40 runs: from 9 s (42 atoms, 4 k-points) to 18 s (56 atoms, 6 k-points) on 4 vCPUs (AMD EPYC), summing to 8.6 min.", "r²SCAN DFPT permittivity and Born charges with their ground state (14 atoms, 48 k-points, further k-points of its own for the field's response): 11 s on 16 vCPUs (AMD EPYC).", "phono3py and FourPhonon, phonon Boltzmann transport with three-phonon scattering and randomly sampled four-phonon processes, after a fit of force constants to given forces (14 atoms, 630 three-phonon q-points): 7.1 min on 16 vCPUs (AMD EPYC).", "Together these used 5.0 vCPU-hours."]}}